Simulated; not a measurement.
{"formula": "MgGeF6", "space_group": "Fm-3m", "property": "Seebeck coefficient against doping and temperature", "of": {"carriers": "electrons"}, "method": {"name": "Boltzmann equation at a constant relaxation time, on r²SCAN's bands with spin–orbit coupling", "program": "The DFT code and BoltzTraP2 26.3.1", "known_error": "In our only tests with gaps over 1 eV in r²SCAN, on three oxides and TiCoSb, whose gaps reach 2.2 eV, it fell short of all 14 measured coefficients, typically by a third."}, "notes": ["BoltzTraP2 interpolated the bands from 61 k-points that symmetry leaves distinct, and misses further points near the edges by about 1 meV.", "Each mass is that of one parabolic band with as many electrons and the same conductivity or Seebeck coefficient.", "While one sign of carrier conducts, the coefficient depends on how the relaxation time changes with energy, and not on its length. The second set of values has scattering in proportion to the density of states, which in doped crystals missed measurements by more, nearly always falling short, and sometimes had the wrong sign.", "The highest power factor is sought among the dopings of 10¹⁷ to 10²¹ per cm³ that give the coefficient the carriers' own sign, and leave the Fermi level within 0.5 eV of the gap.", "Doping only moves the Fermi level in the static crystal's bands, which is crude at 10²¹ per cm³. Phonon drag and polarons are left out, and whether the crystal can be so doped or so heated isn't calculated.", "The remaining notes are on the crystal's structure and ground state.", "The gap of a halide in r²SCAN is typically 25 to 35% too narrow, by our tests."], "caution": "Some of these results are doubtful; see the notes after them.", "values": {"net_doping_per_cm3": [1e+18, 1e+19, 1e+20, 1e+21], "seebeck_coefficient_microvolt_per_K": {"300 K": [-428, -235, -81, null], "600 K": [-518, -322, -142, null], "900 K": [-571, -374, -187, null]}, "seebeck_coefficient_with_scattering_by_density_of_states_microvolt_per_K": {"300 K": [-378, -191, -54, null], "600 K": [-469, -274, -104, null], "900 K": [-521, -325, -142, null]}, "conductivity_over_relaxation_time_1e18_per_ohm_m_s": {"300 K": [0.046, 0.46, 4.5, null], "600 K": [0.045, 0.45, 4.4, null], "900 K": [0.044, 0.44, 4.3, null]}, "fermi_level_above_the_conduction_band_bottom_eV": {"300 K": [-0.06, 0.0, 0.12, null], "600 K": [-0.18, -0.06, 0.11, null], "900 K": [-0.32, -0.14, 0.08, null]}, "conductivity_mass_in_electron_masses": {"300 K": [0.61, 0.61, 0.63, null], "600 K": [0.63, 0.63, 0.64, null], "900 K": [0.64, 0.64, 0.66, null]}, "seebeck_mass_in_electron_masses": {"300 K": [0.6, 0.6, 0.61, null], "600 K": [0.6, 0.61, 0.61, null], "900 K": [0.61, 0.61, 0.61, null]}, "highest_power_factor_over_relaxation_time_1e10_W_per_m_K2_s": {"300 K": 3.2, "600 K": 8.9, "900 K": 16}, "doping_at_that_power_factor_per_cm3": {"300 K": 4e+19, "600 K": 1e+20, "900 K": 2e+20}, "seebeck_coefficient_at_that_power_factor_microvolt_per_K": {"300 K": -131, "600 K": -132, "900 K": -136}, "gap_of_these_bands_eV": 6.86}, "structure": {"cell": {"a": 7.533}, "sites": [["Mg", "4a", 0, 0, 0], ["Ge", "4b", 0.5, 0.5, 0.5], ["F", "24e", 0.262, 0, 0]], "relaxed_in": "r²SCAN", "starting_structure": "a calculated one from the Open Quantum Materials Database"}, "ground_state": {"method": "r²SCAN", "program": "dft", "energy_above_hull_meV_per_atom": 14, "magnetic_order": "none"}, "notes_on_the_results": {"notes": ["The bands have a gap of 6.86 eV, against a gap of 6.87 eV without spin–orbit coupling.", "Within 0.3 eV of their bottom, the conduction bands have minima at Γ (one valley).", "A null Seebeck coefficient at one doping is where the Fermi level would lie over 0.5 eV beyond the gap, which wasn't calculated.", "The remaining notes are on the crystal's structure and ground state.", "The crystal lies 14 meV per atom above another structure of this formula, one built by analogy with a form of MgSnF₆, in space group R-3."]}, "run_times": {"this_property": ["r²SCAN+SOC single point with band energies, 2 runs (8 atoms, 5×5×5 k-mesh): 7 s (bands at 7 k-points) and 10 s (bands at 20 k-points) on 4 vCPUs (Intel Xeon).", "r²SCAN+SOC single point with band energies (8 atoms, 5×5×5 k-mesh, bands at 62 k-points): 4 s on 16 vCPUs (AMD EPYC).", "BoltzTraP2, band interpolation and Boltzmann transport (8 atoms, 10 bands, 61 irreducible k-points): 9 s on 4 vCPUs (AMD EPYC).", "BoltzTraP2, band interpolation and search for valleys (8 atoms, 10 bands, 61 irreducible k-points): 3 s on 4 vCPUs (AMD EPYC).", "Together these used 3.0 vCPU-minutes."]}}